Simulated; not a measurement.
{"formula": "MnIn2TiO6", "space_group": "R3", "property": "magnetocrystalline anisotropy and orbital moments", "method": {"name": "r²SCAN with spin–orbit coupling, in the projected form, by second variation", "program": "dft", "known_error": "On insulators with first-row d³ or high-spin d⁵ ions in our tests, it missed the measured anisotropy by up to 0.35 meV per magnetic atom. On eight of those in the DFT code, second variation missed by up to 0.13 meV, which was half of that crystal's measured value, and gave the wrong sign for one with a tiny anisotropy. r²SCAN has no unique form for spins that can tilt. On 60 random magnets with small cells, in the DFT code but with older PAW data and coarser k-meshes, the spin–orbit part in its multicollinear form, which we trust less, differed from the projected form's by a median of 21%, and had the other sign for 6. In the projected form, second variation came within 10% of self-consistent runs for 56 of the 58 of those that had both."}, "notes": ["These values belong to the calculated collinear order, which may well not be the real one, and another order would have others.", "The anisotropy is for 0 K, and includes the dipolar energy.", "An element's sites are numbered as they come in the structure.", "The remaining notes are on the crystal's structure and ground state.", "In our tests on oxides of divalent Mn or Ni, the gap in r²SCAN with a U was mostly too narrow, by up to 1.8 eV.", "r²SCAN+U can choose the wrong magnetic order, or give one to a crystal that really has none."], "caution": "Some of these results are doubtful; see the notes after them.", "structure": {"cell": {"a": 5.357, "c": 14.28}, "sites": [["Mn", "3a", 0, 0, 0], ["In", "3a", 0, 0, 0.2196], ["In", "3a", 0, 0, 0.7201], ["Ti", "3a", 0, 0, 0.5086], ["O", "9b", 0.0075, 0.7182, 0.6071], ["O", "9b", 0.0333, 0.3328, 0.1141]], "relaxed_in": "r²SCAN+U (U = 1.7 eV on Mn and 1.4 eV on Ti)", "starting_structure": "a calculated one from the Alexandria database"}, "values": {"anisotropy_constant_MJ_per_m3": -0.028, "anisotropy_energy_meV_per_magnetic_atom": -0.02, "easy_plane_at_right_angles_to": "c", "direction_is_clear_of_the_known_error": false, "spin_magnetisation_T": 0.49}, "ground_state": {"method": "r²SCAN+U", "program": "dft", "energy_above_hull_meV_per_atom": 54, "magnetic_order": "ferromagnetic", "kind_of_order_is_decided_in_this_method": false}, "notes_on_the_results": {"notes": ["Spin–orbit coupling is added to the collinear state by second variation. In r²SCAN the spin moments within atomic spheres are Mn 4.08, Ti 0.09, O1 0.04 μB. This calculation leaves out the U, so its moments and gap differ from the ground state's. Without spin–orbit coupling, and on a rough k-mesh, the gap is about 1.2 eV.", "The spins come out lying in the plane at right angles to c. Along c they cost 0.0203 meV per magnetic atom more, so K = −0.0275 MJ/m³. K is less than semilocal functionals usually miss by in an insulator, so which direction is easier isn't settled.", "In meV per magnetic atom, the energy along a less that along c is made of −0.0128 from spin–orbit coupling in second variation and −0.0075 from the dipolar fields between the atoms (without a sample's shape). Half the change in each element's spin–orbit energy is Mn −0.0044, In −0.0111, Ti −0.0001, O +0.0024. That splits what two elements cause together equally between them, and would add up to the first part if second order were exact.", "Orbital moments projected on orthogonalised (Löwdin) atomic orbitals are all under 0.002 μB.", "The anisotropy field 2|K|/M would be 0.140 T, but no field, magnetic hardness or energy product is given as a value, since K's sign isn't settled.", "The dipolar part is summed over the spin density of the run without spin–orbit coupling. It leaves out each atom's field on itself, taking an atom to be all the points that lie nearest to it. With touching spheres as the atoms, it would be +0.0000 meV per magnetic atom, in place of −0.0075.", "In its projected form, r²SCAN sees the spin density only along the direction that is being tested, so a tilt of the spins away from that direction has no exchange field.", "The finest k-mesh has 784 points, with a smearing of 0.05 eV. The directions are compared by their free energies at that smearing. The PAW data and the cutoff, of 594 eV, are the defaults of the DFT code.", "The remaining notes are on the crystal's structure and ground state.", "The magnetic order is undecided, since the lowest states are too close to rank with confidence.", "The gap depends on the order: in r²SCAN+U and on the same k-points, another state, with opposed spins and no net moment, has a gap that is 0.29 eV wider."]}, "run_times": {"this_property": ["r²SCAN single point (10 atoms, 98 k-points, spin-polarised): 17 s on 4 vCPUs (Intel Xeon).", "NumPy and SciPy, dipolar sum over the spin density: 6 s on 4 vCPUs (Intel Xeon).", "r²SCAN single point with force-theorem magnetic anisotropy, continued from the converged state, 2 runs (10 atoms, 98 k-points, spin-polarised): 34 s and 3.6 min (784-point k-mesh for the non-self-consistent bands) on 4 vCPUs (Intel Xeon).", "Together these used 18 vCPU-minutes."]}}